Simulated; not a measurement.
{"formula": "ScZnInSn", "space_group": "Pmmm", "property": "electric field gradients and quadrupole couplings", "method": {"name": "r²SCAN", "program": "dft", "known_error": "In our tests on 74 crystals, 83 quadrupole couplings of various elements lay typically 10% from the measured ones, and within 25% four times in five, though small ones can be far off."}, "notes": ["The gradients are for atoms at rest. Vzz is the tensor's principal value of largest size. A coupling is the size of eQVzz/h, for the isotope's tabulated quadrupole moment Q (Stone, IAEA, INDC(NDS)-0833, 2021).", "Spin–orbit coupling is left out, which can move the gradients at and beside In and Sn. In our tests it moved some heavy elements' by next to nothing, and Bi's in Bi₂Se₃ by over half.", "The remaining notes are on the crystal's structure and ground state.", "r²SCAN puts grey tin, the reference for Sn, about 0.1 eV per atom too far below white tin, the metal (against the real difference in Mehl et al., arXiv:2010.07168). So a metal's formation energy can be about 0.1 eV too high for each Sn atom, as our fit to measured intermetallics also finds, with a wide scatter. That changes its energy above the hull only where elemental Sn is a competing phase."], "caution": "Some of these results are doubtful; see the notes after them.", "structure": {"cell": {"a": 4.252, "b": 4.306, "c": 4.521}, "sites": [["Sc", "1a", 0, 0, 0], ["Zn", "1g", 0, 0.5, 0.5], ["In", "1d", 0.5, 0, 0.5], ["Sn", "1f", 0.5, 0.5, 0]], "relaxed_in": "r²SCAN", "starting_structure": "a calculated one from the Alexandria database"}, "values": {"sites": {"Sc": {"Vzz_1e21_V_per_m2": 0.21, "asymmetry": 0.1, "isotope": "45Sc", "quadrupole_coupling_size_MHz": 1.14, "highest_NQR_line_MHz": 0.243}, "Zn": {"Vzz_1e21_V_per_m2": 2.46, "asymmetry": 0.72, "isotope": "67Zn", "quadrupole_coupling_size_MHz": 7.27, "highest_NQR_line_MHz": 2.01}, "In": {"Vzz_1e21_V_per_m2": 9.82, "asymmetry": 0.61, "Vzz_axis": "along b", "isotope": "115In", "quadrupole_coupling_size_MHz": 183, "highest_NQR_line_MHz": 29.6}, "Sn": {"Vzz_1e21_V_per_m2": 19.7, "asymmetry": 0.19}}}, "ground_state": {"method": "r²SCAN", "program": "dft", "energy_above_hull_meV_per_atom": 47, "magnetic_order": "none"}, "notes_on_the_results": {"notes": ["By Löwdin's projections, In's p orbital along the axis of Vzz holds 0.74 electrons, and the two across it 0.89 each on average. These counts move charge from anions to cations, so they compare only between sites with like neighbours, and to about 0.03 electron. In our tests an imbalance of under 0.2 electron followed the gradient poorly.", "At Sc, Zn and Sn, a coarser mesh of k-points may change the gradient by up to a quarter, or by 0.04 × 10²¹ V/m² where it is small."]}, "run_times": {"this_property": ["r²SCAN single point with electric field gradients, 2 runs (4 atoms): 15 s (4,732 k-points) and 27 s (12,274 k-points) on 16 vCPUs (AMD EPYC).", "r²SCAN single point (4 atoms, 2,420 k-points): 38 s on 4 vCPUs (AMD EPYC).", "Together these used 14 vCPU-minutes."]}}